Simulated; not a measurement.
{"formula": "CsRbGa2As2O7", "space_group": "Imm2", "property": "refractive index and optical absorption", "method": {"name": "r²SCAN by independent particles, moved to HSE06's gap, without excitons, local fields, phonons or spin–orbit coupling", "program": "dft", "known_error": "In our tests on 54 crystals with direct gaps over 1.2 eV, it missed the refractive index measured below the gap by 3% on average, while Abbe numbers were about a quarter too high, and absorption near the edge was often only half the measured."}, "notes": ["Coordinates of k are in the reciprocal axes of the conventional cell.", "The remaining notes are on the crystal's structure and ground state.", "The gap in r²SCAN is typically 20 to 30% too narrow, by our tests."], "values": {"refractive_index_at_long_wavelengths": 1.71, "electronic_permittivity": 2.91, "refractive_index_at_589_nm": 1.73, "refractive_index_at_589_nm_by_polarisation": {"along a": 1.75, "along b": 1.71, "along c": 1.75}, "birefringence_at_long_wavelengths": 0.039, "birefringence_at_589_nm": 0.044, "abbe_number": 35, "onset_of_direct_absorption_at_1_per_μm_eV": 5.1, "onset_above_band_gap_eV": 0.15, "onset_of_direct_absorption_at_10_per_μm_eV": 5.6, "direct_absorption_at_589_nm_per_μm": 0, "efficiency_of_an_ideal_solar_cell_0.5_μm_thick_by_direct_absorption_percent": 0.0}, "structure": {"cell": {"a": 5.58, "b": 9.979, "c": 8.884}, "sites": [["Cs", "2a", 0, 0, 0], ["Rb", "2b", 0, 0.5, 0.1546], ["Ga", "4d", 0, 0.3362, 0.7454], ["As", "4d", 0, 0.2103, 0.4167], ["O", "2b", 0, 0.5, 0.8325], ["O", "4d", 0, 0.3498, 0.5384], ["O", "8e", 0.2374, 0.267, 0.2993]], "relaxed_in": "r²SCAN", "starting_structure": "a calculated one from the Open Quantum Materials Database"}, "ground_state": {"method": "r²SCAN", "program": "dft", "energy_above_hull_meV_per_atom": 1, "magnetic_order": "none"}, "notes_on_the_results": {"notes": ["Every transition is moved up by 0.83 eV, which makes the least direct gap 5.09 eV, as in HSE06. The band gap in HSE06 is 4.96 eV, and without phonons nothing is absorbed between the two.", "The transition across r²SCAN's least direct gap, at a point near k = (0, 0, 0.67), is weak: its Kane energy 2|p|²/m is 0.28 eV, as a mean over polarisations (0.00 along a, 0.84 along b and 0.00 along c). The first transition at that point whose mean Kane energy is 1 eV or more lies 0.56 eV higher.", "Some polarisation reaches 1 per μm at 5.09 eV, and at 5.46 eV all of them do, a spread of 0.37 eV. By axis, it is first reached at 5.46 eV along a, 5.09 eV along b and 5.33 eV along c.", "Up to 12 eV, the mean ε₂, smoothed by 0.1 eV, has 5 peaks, of which the lowest in energy and the most prominent are 2.3 at 5.8 eV, 2.4 at 6.8 eV, 2.4 at 10.1 eV and 2.5 at 10.9 eV.", "The onsets share the error of HSE06's gap. In our tests on crystals other than halides to which it gave 4 to 6 eV, HSE06 missed 14 measured band gaps by 0.4 eV on average, nearly always too narrow, and 28 edges of absorption by as much, either way."]}, "run_times": {"this_property": ["HSE06 single point with band energies (13 atoms, 32 k-points, bands at 3 k-points): 23 s on 16 vCPUs (AMD EPYC).", "r²SCAN single point with independent-particle optics (13 atoms, 75 k-points, 107 bands, k·p interpolation between the k-points): 81 s on 4 vCPUs (Intel Xeon).", "r²SCAN single point with independent-particle optics (13 atoms, 75 k-points, 1 k-point for the optics, 27 empty bands): 46 s on 4 vCPUs (Intel Xeon).", "Together these used 15 vCPU-minutes."]}}